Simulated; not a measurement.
{"formula": "Ca4AlP", "space_group": "P2/c", "property": "Bader charges", "method": {"name": "r²SCAN, with Bader's analysis of the density", "program": "our DFT code", "known_error": "In our tests on over 100 crystals, our DFT code's and VASP's mean charges of an element differed by 0.01 e in the median, and by about 0.3 e at most, in perchlorates, where our DFT code's match a calculation with all the electrons."}, "notes": ["Sites are numbered by element in the order of the structure's list, and are given only where an element's atoms differ by 0.05 e or more.", "A Bader charge is not an oxidation state: in a salt it's usually smaller, and in an alloy it also counts how the atoms share the space.", "Our own script averages the atoms' charges, and gives any maximum of the density on a bond between two like atoms of a non-metal or metalloid to those atoms.", "Electrons between the atoms, as in an electride, count as an atom's unless the density has a maximum there."], "structure": {"cell": {"a": 7.188, "b": 7.525, "c": 7.495, "beta": 97.33}, "sites": [["Ca", "4g", 0.2288, 0.0761, 0.0995], ["Ca", "4g", 0.2535, 0.4499, 0.4973], ["Al", "2e", 0, 0.757, 0.25], ["P", "2f", 0.5, 0.3227, 0.25]], "relaxed_in": "r²SCAN", "starting_structure": "a calculated one from the Open Quantum Materials Database"}, "values": {"mean_charges_e": {"Ca": 1.32, "Al": -3.03, "P": -2.26}, "charges_of_unlike_sites_e": {"Ca1": 1.29, "Ca2": 1.35}, "mean_basin_volumes_Å3": {"Ca": 18.7, "Al": 74.5, "P": 51.7}}, "ground_state": {"method": "r²SCAN", "program": "our DFT code", "energy_above_hull_meV_per_atom": 84, "magnetic_order": "none"}, "run_times": {"this_property": ["Our DFT code, r²SCAN single point with Bader charges (12 atoms, 224 k-points): 13 s on 16 vCPUs (AMD EPYC)."]}}